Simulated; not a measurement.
{"title": "Self-diffusion of Hf in HfN, by Hf vacancies", "series": ["Guests in HfN, on the Hf site"], "method": "Plane-wave PAW DFT in our DFT code, in a neutral periodic cell of the ideal crystal, of fixed size, at 0 K, with no zero-point energy or spin–orbit coupling. The learned potential PET-OMat-S 1.0 proposed starting structures, and gives none of the values. r²SCAN relaxed them with quicker settings: a 2×2×2 k-mesh, a smearing of 0.2 eV, coarser grids, larger cores for a host's late metals, and plane waves that fade out around 390 eV. r²SCAN's energies are single points at those structures, on a 6×6×6 mesh (interpolated from a coarser one) with that cutoff at 510 eV and a search for lower electronic and magnetic states, and are extrapolated from a smearing of 0.1 eV to none. PBEsol, RPBE and optB86b-vdW gave single points on the coarse mesh, with spin only where r²SCAN has moments and with those structures stretched to each one's own lattice, and take r²SCAN's correction for the mesh.", "search": "The potential found 3 forms and tried 30 paths between them. r²SCAN then made 4 relaxations, screened the saddles that could matter by single points, and made 5 climbing-image elastic bands, from bent starts. No saddle's vibrations were calculated. The search allows one vacancy, within 5.8 Å of the guest, and at most one host atom on a wrong site, so it leaves out clusters of vacancies. This is diffusion through the perfect lattice, while in a real film grain boundaries are often much faster.", "definitions": "The guest is one marked atom of the host's. The migration barrier is the highest saddle of the lowest path found on which the guest can travel without end, over the defect's lowest form. The activation energy also has the cost of making the vacancy. A removed host atom goes to a reservoir at either of two limits. Each is where the host meets that pure element (hexagonal close-packed Hf; N₂ gas) or, if that comes first, where the other element's vacancies cost nothing. Each method has its own limits, which are named as in r²SCAN. These are outer bounds, which ignore antisites, the host's other compounds and any that the guest would form. A relaxation volume is by how much the defect would swell a free crystal, and directions are on the conventional cell's three axes.", "known_errors": "Against measurements, the main method's activation energies with equilibrium vacancies, taken at a pure element's chemical potential or midway between the two and not at these records' narrower limits, were 51% off on average (2.25 eV, and at worst 101% too high, for Mo in MoSi₂) for 10 cases in TiC, ZrC, NbC, NiAl, MoSi₂, TiSi₂, CoSi₂ and TiN, and 9 were too high. That misses our mark for the values. The other functionals erred alike. The cell's size and the search's limits explain a part. The rest, which wasn't tested, is probably that real samples are off stoichiometry, and diffuse by clusters of defects or along boundaries. So diffusion in a real film may be many decades faster. The barrier wasn't checked apart from the other terms. In tests, a final mesh 1.6 times as dense moved 9 barriers by 0.01 eV on average (0.4% of their size, and 0.03 eV at most), and 21 vacancies' formation energies by 0.03 eV on average (1.4% of their size, and 0.13 eV at most). Cells of twice the size moved 14 barriers by 0.09 eV on average (3.0% of their size, and 0.39 eV at most), and 12 vacancies' formation energies by 0.07 eV on average (2.3% of their size, and 0.29 eV at most). VASP in our DFT code's place moved 7 barriers by 0.01 eV on average (0.3% of their size, and 0.02 eV at most), and 4 vacancies' formation energies by 0.01 eV on average (0.3% of their size, and 0.02 eV at most). The search can miss a lower path or form. Of 53 routes that a test searched again, twice as hard and with other potentials, 4 ended with a saddle or a resting form over 0.1 eV lower, and 2 with one that much higher, by up to 23% of the barrier. ", "host": {"name": "HfN", "structure": "rock salt", "space_group": "Fm-3m (225)", "r²SCAN lattice constants, Å": [4.526, 4.526, 4.526], "r²SCAN bulk modulus, GPa": 282, "supercell": "128 sites, at least 12.8 Å from their images", "formation energy, eV per atom": {"r²SCAN": -1.88, "PBEsol": -1.88, "RPBE": -1.46, "optB86b-vdW": -1.88}, "r²SCAN mean Bader charges, e": {"Hf": 2.02, "N": -2.02}, "r²SCAN chemical potentials, in eV from the pure elements'": {"Hf-rich (where N vacancies cost nothing)": {"Hf": -0.43, "N": -3.33}, "N-rich (where Hf vacancies cost nothing)": {"Hf": -1.31, "N": -2.44}}}, "values": {"migration barrier, eV": {"r²SCAN": 4.74, "PBEsol": 4.9, "RPBE": 4.42, "optB86b-vdW": 4.77}, "vacancy's formation energy, eV": {"against pure Hf": {"r²SCAN": 1.31, "PBEsol": 2.24, "RPBE": 1.14, "optB86b-vdW": 1.97}, "Hf-rich (where N vacancies cost nothing)": {"r²SCAN": 0.89, "PBEsol": 1.9, "RPBE": 0.77, "optB86b-vdW": 1.66}, "N-rich (where Hf vacancies cost nothing)": {"r²SCAN": 0.0, "PBEsol": 0.0, "RPBE": 0.0, "optB86b-vdW": 0.0}}, "activation energy with equilibrium vacancies, eV": {"Hf-rich (where N vacancies cost nothing)": {"r²SCAN": 5.63, "PBEsol": 6.8, "RPBE": 5.19, "optB86b-vdW": 6.43}, "N-rich (where Hf vacancies cost nothing)": {"r²SCAN": 4.74, "PBEsol": 4.9, "RPBE": 4.42, "optB86b-vdW": 4.77}}, "directions": "That barrier is for travel in all three dimensions.", "agreement": "r²SCAN, PBEsol, RPBE and optB86b-vdW put the migration barrier from 4.42 to 4.90 eV, a spread of 10% of r²SCAN's value."}, "rates": {"about": "Each is log₁₀ of a rate in s⁻¹, as ν exp(−E/kT) with that functional's energy. ν is 3.8 THz, the frequency in a sine-shaped well of the limiting hop's r²SCAN height, length and mass. That leaves out the entropy and the number of equivalent hops, which can add two or more decades, and an error of 0.1 eV is 0.75 decades at 400 °C.", "one vacancy's passages over the highest saddle": {"100 °C": {"r²SCAN": -51.5, "PBEsol": -53.6, "RPBE": -47.2, "optB86b-vdW": -51.9}, "400 °C": {"r²SCAN": -22.9, "PBEsol": -24.1, "RPBE": -20.5, "optB86b-vdW": -23.2}, "800 °C": {"r²SCAN": -9.7, "PBEsol": -10.4, "RPBE": -8.2, "optB86b-vdW": -9.8}}}, "the lowest form, in r²SCAN": {"form": "The guest is on a site of Hf, 0.01 Å from its centre. Empty site: Hf (5.5 Å from the guest).", "guest's nearest atoms' distances, Å": {"N": [2.26, 2.26, 2.26, 2.26, 2.27, 2.27]}, "guest's Bader charge, e": 2.04, "guest's Bader volume, Å³": 11.1, "guest's moment, μB": 0.0, "relaxation volume, Å³": -2.9, "atoms around the guest (x y z from it, Å)": "N 2.26 0.00 0.02; N 0.00 2.26 0.02; N -0.01 -0.01 -2.26; N -0.01 -0.01 2.26; N 0.00 -2.27 0.00; N -2.27 0.00 0.00; Hf 2.25 2.25 -0.06; Hf -0.01 2.26 -2.26; Hf 2.26 -0.01 -2.26; Hf -2.27 2.26 0.00; Hf 2.26 -2.27 0.00; Hf -2.27 0.00 2.27; Hf 0.00 -2.27 2.27; Hf -2.27 -2.27 0.00; Hf -2.27 0.00 -2.27; Hf 0.00 -2.27 -2.27; Hf 2.25 0.05 2.31; Hf 0.05 2.25 2.31"}, "the highest saddle, in r²SCAN": {"on a hop in which": "an atom of Hf moves 3.05 Å", "that atom's nearest atoms' distances, Å": {"N": [2.0, 2.0, 2.26, 2.26]}, "guest's nearest atoms' distances, Å": {"N": [2.11, 2.22, 2.23, 2.25, 2.27, 2.3]}, "guest's Bader charge, e": 2.13, "guest's Bader volume, Å³": 10.8, "guest's moment, μB": 0.0, "relaxation volume, Å³": 4.7, "atoms around the guest (x y z from it, Å)": "N 2.09 -0.27 -0.05; N -0.01 2.22 0.00; N -2.23 -0.02 0.00; N 0.06 -0.03 -2.25; N 0.01 -0.04 2.27; N 0.05 -2.30 0.01; Hf 0.12 2.23 -2.20; Hf 0.12 2.23 2.22; Hf -2.20 -0.02 -2.27; Hf -2.20 -0.02 2.27; Hf -2.20 -2.28 0.00; Hf -2.25 2.24 0.02; Hf 0.05 -2.30 -2.26; Hf 0.03 -2.32 2.27; Hf 2.34 -0.02 -2.26; Hf 2.19 -0.16 2.42; Hf 2.36 -2.36 0.00"}, "path": {"about": "Energies here are r²SCAN's with the quicker settings, over form A, which is the lowest with the final ones. These hops can be repeated without end, and each round advances the guest by 1.6 Å along [1 -1 0] on average.", "forms": {"A": {"energy, eV": 0.0, "form": "The guest is on a site of Hf, 0.01 Å from its centre. Empty site: Hf (5.5 Å from the guest)."}, "B": {"energy, eV": 0.0, "form": "The guest is on a site of Hf, 0.06 Å from its centre. Empty site: Hf (4.6 Å from the guest)."}, "C": {"energy, eV": 0.0, "form": "The guest is on a site of Hf, 0.08 Å from its centre. Empty site: Hf (3.1 Å from the guest)."}}, "hops": [{"from": "A", "to": "B", "in which": "an atom of Hf moves 3.05 Å", "top, eV": 4.86}, {"from": "B", "to": "C", "in which": "an atom of Hf moves 3.05 Å", "top, eV": 4.85}, {"from": "C", "to": "C", "in which": "the guest moves 3.05 Å", "top, eV": 4.86}, {"from": "C", "to": "B", "in which": "an atom of Hf moves 3.05 Å", "top, eV": 4.85}, {"from": "B", "to": "A", "in which": "an atom of Hf moves 3.05 Å", "top, eV": 4.86}]}, "run_times": ["r²SCAN relaxation of the perfect supercell, in our DFT code (128 atoms): 129 s on 16 vCPUs (AMD EPYC).", "r²SCAN single points at the full cutoff, on the fine mesh with a search for lower electronic states, and on the coarse mesh, in our DFT code, 4 runs (127 to 128 atoms): 49 to 55 s each on one H100.", "single points in PBEsol, RPBE, optB86b-vdW, in our DFT code, 3 runs (127 to 128 atoms): 206 to 1,364 s each on 8 vCPUs (AMD EPYC).", "relaxations of a reference crystal or molecule in each functional, in our DFT code, 6 runs (2 atoms): 8 to 22 s each on 8 vCPUs (AMD EPYC).", "a search for forms and paths with the learned potential PET-OMat-S 1.0, which only proposes structures (127 atoms): 352 s on 8 vCPUs (AMD EPYC).", "a stretch of the search for the lowest path, which is many r²SCAN relaxations and elastic bands, in our DFT code, 2 runs (127 atoms): 731 to 3,246 s each on 16 vCPUs (AMD EPYC).", "r²SCAN single points at the full cutoff, on the fine mesh with a search for lower electronic states, and on the coarse mesh, in our DFT code, 2 runs (127 atoms): 830 to 1,449 s each on 32 vCPUs (Intel Xeon).", "a search for single sites' forms with the learned potential PET-OMat-S 1.0, which only proposes structures (127 atoms): 274 s on 4 vCPUs (Intel Xeon).", "r²SCAN relaxations of one site, in our DFT code (127 atoms): 121 s on 8 vCPUs (AMD EPYC)."]}